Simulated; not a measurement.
{"material": "amorphous HfTiO₄ on Ge", "family": "amorphous insulators on silicon, germanium and other cubic channels", "design": {"channel": "Ge", "host": "Ti", "guest": "Hf", "share": 0.5, "nitrogen": 0}, "what": "one periodic stack of amorphous HfTiO₄ and Ge(001), with two interfaces", "formula": "Hf21Ti21Ge88O100", "method": "A stack is periodic, with two abrupt interfaces on Ge(001), and has no native oxide, interlayer, hydrogen or fixed charge. The insulator has just enough extra anions to take the electrons of the faces' cut bonds. The insulator was melted and quenched between the faces by the learned potential PET-MAD, with every mass set to 25 u, under restraints that keep the channel whole, its back bonds free of anions, the anions apart and the film unpolarised. Then r²SCAN relaxed it for up to about eight steps at one k-point, with the channel's inner planes held, and lined up the two sides by the potentials at their atoms. The insulator's edges are medians over 6 cells of the glass alone, which PET-MAD quenched and r²SCAN relaxed. They are from PBE0 with 1/ε∞ of exact exchange, in one snapshot of PET-MAD's zero-point and 300 K vibrations. The channel's edges are HSE06's at r²SCAN's lattice, with the valence edge raised as spin–orbit coupling raises r²SCAN's. The code is our DFT code, but for the channel's lattice and spin–orbit shift and the glass's ε∞, which are VASP's.", "check_against_measurements": {"summary": "This method failed its check, against internal photoemission from one group on 12 channels and photoemission from seven groups on silicon. Between channels, a change in the insulator's conduction edge over the channel's valence edge was 0.68 eV off (root mean square), where 0.5 was allowed and predicting no change gives 0.70. A change of insulator was 0.69 eV off for electrons, against 0.64, and 0.87 for holes, against 0.92. Without silica, both were about twice as far off as predicting no change. Against internal photoemission, the conduction edges of insulators other than silica lay 0.5 eV too low on silicon, on average, and 0.5 eV too high on germanium. Barriers for holes were 0.7 eV too high on average, and Al₂O₃'s and HfO₂'s on silicon 0.9 to 2.3 eV too high. Nine of the alloy channels weren't compared, SiGe among them. The channel's gap, which the barrier for electrons subtracts, is unchecked, as are the density, the permittivity and the bonds.", "properties": {}}, "caveats": ["The potential feels no long-range field, and it sets where the ions near the interface end up, and so the interface's dipole. Melting eight pairs again in r²SCAN moved their mean barriers by up to 0.7 eV, and the standard errors leave that out.", "A stack has a gap if r²SCAN gives it over 0.3 eV at its one k-point. The others are averaged in, and the mean is unsound if they are the majority.", "By our own rule, a cell is partly crystallised if its cations' strongest Bragg peak is over half a perfect crystal's. Glassy ones have 0.15 to 0.4 of it, and some lie between.", "The hybrid's gaps of these glasses can miss those of real films by about 2 eV either way. Silica's is 9.9 eV against a measured 8.9 (Afanas'ev and Stesmans, 2000)."], "against_photoemission": "This very pair wasn't compared. In the check's HfO₂ on Ge, the insulator's conduction edge over the channel's valence edge is 0.52 eV above one group's measured value, and the barrier for holes is within 0.1 eV of what follows from that group's gap of the insulator. In the check's Hf₂La₂O₇ on Ge, the insulator's conduction edge over the channel's valence edge is 0.71 eV above one group's measured value, and the barrier for holes is 0.65 eV below what follows from that group's gap of the insulator. This design may miss by another amount.", "this_stack": {"electron_barrier_ev": 1.767, "hole_barrier_ev": 2.739, "r2scan_gap_at_one_k_point_ev": 0.301}, "mean_of_all_stacks": {"electron_barrier_ev": 1.588, "hole_barrier_ev": 2.921, "percent_with_a_gap": 100.0}, "partly_crystallised": false, "strongest_bragg_peak_of_the_cations": 0.263, "mean_atom_of_the_channel_faces": {"bonds_to_insulator_anions": 2.0, "bonds_to_insulator_cations": 0.0, "bonds_along_the_face": 0.0, "share_with_under_four_bonds": 0.062}, "largest_force_left_ev_angstrom": 0.133, "quench_ps": 14.4, "structure_from_learned_potential": {"lattice_angstrom": [[11.361, 0.0, 0.0], [0.0, 11.361, 0.0], [0.0, 0.0, 31.667]], "sites_fractional": [["Ge", 0.9956, 0.027, 0.4451], ["Ge", 0.2299, 0.2102, 0.4512], ["Ge", 0.9988, 0.4786, 0.4548], ["Ge", 0.2786, 0.7855, 0.4451], ["Ge", 0.4939, 0.9806, 0.4436], ["Ge", 0.7722, 0.2899, 0.4519], ["Ge", 0.4924, 0.5349, 0.4585], ["Ge", 0.7266, 0.7245, 0.4608], ["Ge", 0.1272, 0.3662, 0.4067], ["Ge", 0.3756, 0.12, 0.4029], ["Ge", 0.1173, 0.8798, 0.4054], ["Ge", 0.3777, 0.6348, 0.4027], ["Ge", 0.6146, 0.391, 0.4113], ["Ge", 0.8692, 0.1472, 0.4016], ["Ge", 0.6362, 0.8635, 0.4055], ["Ge", 0.8751, 0.622, 0.4124], ["Ge", 0.0038, 0.2558, 0.3574], ["Ge", 0.2465, 0.9982, 0.3588], ["Ge", 0.9952, 0.7465, 0.3624], ["Ge", 0.2512, 0.4989, 0.3617], ["Ge", 0.5019, 0.2558, 0.3622], ["Ge", 0.7518, 0.0016, 0.3609], ["Ge", 0.506, 0.7516, 0.3581], ["Ge", 0.7484, 0.5029, 0.3628], ["Ge", 0.125, 0.125, 0.3139], ["Ge", 0.375, 0.375, 0.3139], ["Ge", 0.125, 0.625, 0.3139], ["Ge", 0.375, 0.875, 0.3139], ["Ge", 0.625, 0.125, 0.3139], ["Ge", 0.875, 0.375, 0.3139], ["Ge", 0.625, 0.625, 0.3139], ["Ge", 0.875, 0.875, 0.3139], ["Ge", 0.0, 0.0, 0.2691], ["Ge", 0.25, 0.25, 0.2691], ["Ge", 0.0, 0.5, 0.2691], ["Ge", 0.25, 0.75, 0.2691], ["Ge", 0.5, 0.0, 0.2691], ["Ge", 0.75, 0.25, 0.2691], ["Ge", 0.5, 0.5, 0.2691], ["Ge", 0.75, 0.75, 0.2691], ["Ge", 0.125, 0.375, 0.2242], ["Ge", 0.375, 0.125, 0.2242], ["Ge", 0.125, 0.875, 0.2242], ["Ge", 0.375, 0.625, 0.2242], ["Ge", 0.625, 0.375, 0.2242], ["Ge", 0.875, 0.125, 0.2242], ["Ge", 0.625, 0.875, 0.2242], ["Ge", 0.875, 0.625, 0.2242], ["Ge", 0.0, 0.25, 0.1794], ["Ge", 0.25, 0.0, 0.1794], ["Ge", 0.0, 0.75, 0.1794], ["Ge", 0.25, 0.5, 0.1794], ["Ge", 0.5, 0.25, 0.1794], ["Ge", 0.75, 0.0, 0.1794], ["Ge", 0.5, 0.75, 0.1794], ["Ge", 0.75, 0.5, 0.1794], ["Ge", 0.125, 0.125, 0.1345], ["Ge", 0.375, 0.375, 0.1345], ["Ge", 0.125, 0.625, 0.1345], ["Ge", 0.375, 0.875, 0.1345], ["Ge", 0.625, 0.125, 0.1345], ["Ge", 0.875, 0.375, 0.1345], ["Ge", 0.625, 0.625, 0.1345], ["Ge", 0.875, 0.875, 0.1345], ["Ge", 0.9977, 0.0033, 0.0881], ["Ge", 0.2478, 0.2506, 0.088], ["Ge", 0.9978, 0.503, 0.0884], ["Ge", 0.2435, 0.7576, 0.0888], ["Ge", 0.5012, 0.9947, 0.0886], ["Ge", 0.7505, 0.2491, 0.0889], ["Ge", 0.4912, 0.5081, 0.0894], ["Ge", 0.7493, 0.7516, 0.0918], ["Ge", 0.1198, 0.377, 0.0429], ["Ge", 0.3668, 0.1129, 0.0451], ["Ge", 0.1381, 0.8971, 0.0421], ["Ge", 0.3637, 0.6322, 0.0429], ["Ge", 0.6217, 0.3822, 0.0496], ["Ge", 0.862, 0.1151, 0.0411], ["Ge", 0.6295, 0.867, 0.0445], ["Ge", 0.8812, 0.6449, 0.0463], ["Ge", 0.0089, 0.2306, 0.9997], ["Ge", 0.2428, 0.0373, 0.9812], ["Ge", 0.0212, 0.7586, 0.9985], ["Ge", 0.218, 0.5258, 0.9975], ["Ge", 0.485, 0.2622, 0.0079], ["Ge", 0.7871, 0.9413, 0.9975], ["Ge", 0.4825, 0.7658, 0.9964], ["Ge", 0.7433, 0.5197, 0.0097], ["O", 0.4368, 0.1317, 0.735], ["O", 0.9815, 0.9085, 0.7715], ["O", 0.3923, 0.4975, 0.5011], ["O", 0.1196, 0.1337, 0.9804], ["O", 0.5209, 0.3904, 0.5737], ["O", 0.3641, 0.3412, 0.9875], ["O", 0.2103, 0.6647, 0.8887], ["O", 0.4831, 0.4319, 0.9124], ["O", 0.2457, 0.8762, 0.8606], ["O", 0.1228, 0.8817, 0.6123], ["O", 0.8116, 0.4332, 0.8477], ["Ti", 0.2446, 0.7807, 0.6254], ["Ti", 0.3984, 0.6098, 0.784], ["O", 0.2808, 0.0017, 0.548], ["O", 0.5384, 0.9187, 0.7148], ["Ti", 0.2173, 0.516, 0.6226], ["O", 0.6251, 0.28, 0.7491], ["Ti", 0.8899, 0.9124, 0.816], ["O", 0.5799, 0.3133, 0.8375], ["O", 0.7367, 0.0167, 0.5545], ["O", 0.5512, 0.2072, 0.9593], ["O", 0.6018, 0.1002, 0.8892], ["O", 0.8895, 0.009, 0.4847], ["O", 0.2059, 0.0057, 0.7516], ["O", 0.2458, 0.7151, 0.4919], ["Ti", 0.3062, 0.1332, 0.7632], ["O", 0.7029, 0.5929, 0.8095], ["Hf", 0.1468, 0.7444, 0.8297], ["O", 0.346, 0.0787, 0.815], ["O", 0.888, 0.379, 0.4731], ["O", 0.5692, 0.0193, 0.6226], ["O", 0.7096, 0.2146, 0.5939], ["Hf", 0.3086, 0.0423, 0.8731], ["Hf", 0.517, 0.0293, 0.9411], ["O", 0.2391, 0.4913, 0.9434], ["O", 0.9911, 0.8084, 0.9465], ["O", 0.1318, 0.5373, 0.7087], ["O", 0.2614, 0.542, 0.7713], ["O", 0.6944, 0.4263, 0.9211], ["O", 0.3194, 0.212, 0.594], ["Ti", 0.8581, 0.5851, 0.8439], ["Hf", 0.6791, 0.4132, 0.7986], ["O", 0.9417, 0.0327, 0.9211], ["O", 0.3375, 0.7036, 0.8251], ["O", 0.0272, 0.0655, 0.5662], ["O", 0.7476, 0.6412, 0.8865], ["O", 0.7329, 0.9877, 0.7763], ["O", 0.0601, 0.5286, 0.6262], ["O", 0.1241, 0.1513, 0.6369], ["Ti", 0.7899, 0.6118, 0.7461], ["O", 0.7328, 0.7559, 0.7328], ["Ti", 0.9556, 0.3723, 0.7966], ["Hf", 0.8785, 0.909, 0.5361], ["O", 0.3125, 0.2985, 0.7844], ["O", 0.1068, 0.6318, 0.9883], ["O", 0.8797, 0.5925, 0.699], ["Hf", 0.7743, 0.0465, 0.892], ["O", 0.877, 0.9259, 0.6052], ["O", 0.1238, 0.0971, 0.4749], ["Hf", 0.7517, 0.0629, 0.6212], ["O", 0.4941, 0.1549, 0.5518], ["O", 0.2071, 0.2162, 0.7119], ["Ti", 0.6068, 0.3251, 0.615], ["Ti", 0.637, 0.8665, 0.7539], ["O", 0.5324, 0.6881, 0.8716], ["O", 0.4043, 0.4327, 0.717], ["O", 0.7069, 0.2408, 0.4988], ["Ti", 0.1074, 0.9039, 0.7308], ["Hf", 0.0239, 0.1986, 0.8912], ["O", 0.4872, 0.4786, 0.8026], ["O", 0.6993, 0.0998, 0.6889], ["O", 0.3919, 0.6948, 0.735], ["O", 0.8411, 0.4256, 0.9825], ["O", 0.3671, 0.8643, 0.6119], ["Hf", 0.563, 0.386, 0.7038], ["Hf", 0.5933, 0.5773, 0.9187], ["O", 0.9708, 0.3479, 0.683], ["Ti", 0.0559, 0.9195, 0.9112], ["O", 0.9634, 0.496, 0.9102], ["O", 0.4559, 0.7002, 0.9451], ["Hf", 0.4007, 0.0374, 0.5929], ["O", 0.1546, 0.7554, 0.7648], ["O", 0.401, 0.2356, 0.8768], ["Ti", 0.9963, 0.501, 0.6786], ["Hf", 0.5195, 0.0679, 0.6835], ["O", 0.0867, 0.514, 0.4988], ["Hf", 0.1315, 0.4996, 0.8873], ["O", 0.4459, 0.9177, 0.9845], ["O", 0.0171, 0.8549, 0.8565], ["O", 0.2846, 0.6308, 0.6571], ["O", 0.1938, 0.807, 0.6885], ["O", 0.7313, 0.8925, 0.8636], ["O", 0.5786, 0.0322, 0.4859], ["Hf", 0.6034, 0.2816, 0.8984], ["Ti", 0.8536, 0.3894, 0.926], ["O", 0.8869, 0.0617, 0.8422], ["Ti", 0.6744, 0.7496, 0.8427], ["O", 0.6469, 0.6069, 0.9783], ["O", 0.1587, 0.3045, 0.91], ["O", 0.0208, 0.3256, 0.8478], ["O", 0.655, 0.4329, 0.6515], ["Hf", 0.0182, 0.1805, 0.6921], ["O", 0.2228, 0.6573, 0.5816], ["O", 0.7887, 0.7808, 0.5078], ["O", 0.6958, 0.9887, 0.9522], ["O", 0.0437, 0.9861, 0.6856], ["O", 0.2983, 0.2619, 0.4961], ["O", 0.5201, 0.2543, 0.6596], ["Ti", 0.019, 0.9994, 0.6231], ["Hf", 0.3274, 0.3342, 0.9248], ["Ti", 0.6386, 0.1225, 0.5277], ["O", 0.1971, 0.9272, 0.9439], ["O", 0.8366, 0.7503, 0.8161], ["O", 0.8169, 0.2914, 0.7852], ["O", 0.3554, 0.074, 0.6544], ["O", 0.0506, 0.872, 0.522], ["O", 0.2637, 0.4377, 0.5706], ["O", 0.2898, 0.4341, 0.8606], ["Hf", 0.37, 0.758, 0.8866], ["O", 0.5726, 0.7946, 0.7995], ["Hf", 0.2333, 0.5733, 0.5253], ["O", 0.0387, 0.6002, 0.8419], ["Ti", 0.1329, 0.0047, 0.5308], ["O", 0.9039, 0.1228, 0.6457], ["O", 0.8996, 0.5256, 0.782], ["Hf", 0.7553, 0.1467, 0.7488], ["Ti", 0.3985, 0.3536, 0.8296], ["Ti", 0.2606, 0.2132, 0.6494], ["O", 0.9206, 0.1355, 0.739], ["O", 0.1367, 0.0726, 0.8799], ["Ti", 0.2402, 0.6742, 0.7184], ["O", 0.4379, 0.9271, 0.8966], ["O", 0.0745, 0.3503, 0.7624], ["O", 0.9588, 0.2678, 0.9476], ["O", 0.3407, 0.1107, 0.9402], ["Hf", 0.3808, 0.3166, 0.548], ["O", 0.2451, 0.3798, 0.6573], ["O", 0.3818, 0.8896, 0.4651], ["O", 0.674, 0.5001, 0.738], ["O", 0.6083, 0.6296, 0.4783], ["Hf", 0.2342, 0.3946, 0.7303], ["O", 0.7874, 0.2327, 0.8992]]}, "structure_after_r2scan": {"lattice_angstrom": [[11.361, 0.0, 0.0], [0.0, 11.361, 0.0], [0.0, 0.0, 31.667]], "sites_fractional": [["Ge", 0.9974, 0.0286, 0.4429], ["Ge", 0.2324, 0.2113, 0.4479], ["Ge", 0.9996, 0.4761, 0.4513], ["Ge", 0.2803, 0.786, 0.4441], ["Ge", 0.4952, 0.9804, 0.4411], ["Ge", 0.7729, 0.2891, 0.4501], ["Ge", 0.4975, 0.5358, 0.4552], ["Ge", 0.731, 0.7247, 0.4572], ["Ge", 0.1284, 0.3653, 0.4048], ["Ge", 0.3771, 0.1199, 0.4014], ["Ge", 0.1174, 0.8788, 0.4057], ["Ge", 0.3778, 0.6362, 0.4014], ["Ge", 0.6159, 0.3893, 0.4103], ["Ge", 0.8685, 0.1461, 0.4006], ["Ge", 0.6372, 0.8635, 0.4042], ["Ge", 0.8773, 0.621, 0.4107], ["Ge", 0.0031, 0.2549, 0.3563], ["Ge", 0.2462, 0.9973, 0.3583], ["Ge", 0.9965, 0.7471, 0.3612], ["Ge", 0.2519, 0.4995, 0.3602], ["Ge", 0.5026, 0.2559, 0.3608], ["Ge", 0.7516, 0.0011, 0.3595], ["Ge", 0.5066, 0.7522, 0.357], ["Ge", 0.7491, 0.5023, 0.3618], ["Ge", 0.125, 0.125, 0.3139], ["Ge", 0.375, 0.375, 0.3139], ["Ge", 0.125, 0.625, 0.3139], ["Ge", 0.375, 0.875, 0.3139], ["Ge", 0.625, 0.125, 0.3139], ["Ge", 0.875, 0.375, 0.3139], ["Ge", 0.625, 0.625, 0.3139], ["Ge", 0.875, 0.875, 0.3139], ["Ge", 0.0, 0.0, 0.2691], ["Ge", 0.25, 0.25, 0.2691], ["Ge", 0.0, 0.5, 0.2691], ["Ge", 0.25, 0.75, 0.2691], ["Ge", 0.5, 0.0, 0.2691], ["Ge", 0.75, 0.25, 0.2691], ["Ge", 0.5, 0.5, 0.2691], ["Ge", 0.75, 0.75, 0.2691], ["Ge", 0.125, 0.375, 0.2242], ["Ge", 0.375, 0.125, 0.2242], ["Ge", 0.125, 0.875, 0.2242], ["Ge", 0.375, 0.625, 0.2242], ["Ge", 0.625, 0.375, 0.2242], ["Ge", 0.875, 0.125, 0.2242], ["Ge", 0.625, 0.875, 0.2242], ["Ge", 0.875, 0.625, 0.2242], ["Ge", 0.0, 0.25, 0.1794], ["Ge", 0.25, 0.0, 0.1794], ["Ge", 0.0, 0.75, 0.1794], ["Ge", 0.25, 0.5, 0.1794], ["Ge", 0.5, 0.25, 0.1794], ["Ge", 0.75, 0.0, 0.1794], ["Ge", 0.5, 0.75, 0.1794], ["Ge", 0.75, 0.5, 0.1794], ["Ge", 0.125, 0.125, 0.1345], ["Ge", 0.375, 0.375, 0.1345], ["Ge", 0.125, 0.625, 0.1345], ["Ge", 0.375, 0.875, 0.1345], ["Ge", 0.625, 0.125, 0.1345], ["Ge", 0.875, 0.375, 0.1345], ["Ge", 0.625, 0.625, 0.1345], ["Ge", 0.875, 0.875, 0.1345], ["Ge", 0.0027, 0.9975, 0.0884], ["Ge", 0.2505, 0.2478, 0.0874], ["Ge", 0.0004, 0.4985, 0.0887], ["Ge", 0.2488, 0.7535, 0.0885], ["Ge", 0.5019, 0.9937, 0.0885], ["Ge", 0.7478, 0.2493, 0.0886], ["Ge", 0.4965, 0.5022, 0.0884], ["Ge", 0.7552, 0.7465, 0.0924], ["Ge", 0.1228, 0.3755, 0.0412], ["Ge", 0.3702, 0.1101, 0.043], ["Ge", 0.1403, 0.8902, 0.0418], ["Ge", 0.3666, 0.624, 0.0415], ["Ge", 0.6261, 0.3795, 0.0446], ["Ge", 0.8782, 0.1239, 0.0413], ["Ge", 0.6221, 0.8473, 0.0451], ["Ge", 0.881, 0.6345, 0.0465], ["Ge", 0.0149, 0.235, 0.9953], ["Ge", 0.2376, 0.029, 0.9831], ["Ge", 0.023, 0.7471, 0.0028], ["Ge", 0.218, 0.5239, 0.9956], ["Ge", 0.4847, 0.2576, 0.0062], ["Ge", 0.7482, 0.9796, 0.0065], ["Ge", 0.4835, 0.7483, 0.9934], ["Ge", 0.7475, 0.5181, 0.0052], ["O", 0.4423, 0.1052, 0.7333], ["O", 0.9967, 0.8839, 0.7788], ["O", 0.3986, 0.4946, 0.4974], ["O", 0.1231, 0.1362, 0.9758], ["O", 0.5197, 0.3812, 0.5729], ["O", 0.3629, 0.3341, 0.9851], ["O", 0.2145, 0.6608, 0.8873], ["O", 0.4773, 0.4173, 0.9083], ["O", 0.2537, 0.8673, 0.8537], ["O", 0.1186, 0.8664, 0.6114], ["O", 0.7884, 0.4158, 0.8523], ["Ti", 0.2432, 0.7685, 0.6218], ["Ti", 0.3889, 0.5854, 0.7809], ["O", 0.2786, 0.9944, 0.5445], ["O", 0.5438, 0.8934, 0.7093], ["Ti", 0.2148, 0.5041, 0.6188], ["O", 0.6182, 0.2682, 0.7468], ["Ti", 0.9035, 0.8888, 0.8241], ["O", 0.572, 0.2939, 0.8357], ["O", 0.7423, 0.0119, 0.5513], ["O", 0.5463, 0.1975, 0.9573], ["O", 0.6004, 0.0842, 0.8889], ["O", 0.8961, 0.0147, 0.4841], ["O", 0.2082, 0.9895, 0.7496], ["O", 0.2538, 0.711, 0.4906], ["Ti", 0.31, 0.1164, 0.7603], ["O", 0.7063, 0.5798, 0.808], ["Hf", 0.1489, 0.7387, 0.8257], ["O", 0.3442, 0.0715, 0.8134], ["O", 0.8889, 0.3779, 0.4704], ["O", 0.5691, 0.0044, 0.6185], ["O", 0.709, 0.2036, 0.592], ["Hf", 0.3048, 0.0306, 0.871], ["Hf", 0.507, 0.0194, 0.9401], ["O", 0.2366, 0.4813, 0.9416], ["O", 0.969, 0.8163, 0.956], ["O", 0.1308, 0.5181, 0.7043], ["O", 0.2538, 0.518, 0.7685], ["O", 0.6831, 0.4076, 0.9259], ["O", 0.3164, 0.1984, 0.5902], ["Ti", 0.8679, 0.5605, 0.8451], ["Hf", 0.6736, 0.3979, 0.7984], ["O", 0.9367, 0.0321, 0.9232], ["O", 0.333, 0.6855, 0.8213], ["O", 0.02, 0.0465, 0.5641], ["O", 0.7434, 0.6215, 0.8872], ["O", 0.7196, 0.9796, 0.7727], ["O", 0.0576, 0.5201, 0.6223], ["O", 0.121, 0.1346, 0.6352], ["Ti", 0.7918, 0.5932, 0.7468], ["O", 0.7457, 0.7418, 0.7356], ["Ti", 0.9532, 0.336, 0.7885], ["Hf", 0.8865, 0.9073, 0.5343], ["O", 0.3116, 0.2831, 0.7803], ["O", 0.1125, 0.6334, 0.9822], ["O", 0.882, 0.5692, 0.7002], ["Hf", 0.773, 0.0335, 0.8914], ["O", 0.8747, 0.9127, 0.6036], ["O", 0.1256, 0.1006, 0.4716], ["Hf", 0.7516, 0.0511, 0.6187], ["O", 0.4953, 0.1464, 0.549], ["O", 0.2172, 0.1971, 0.7079], ["Ti", 0.606, 0.3131, 0.6137], ["Ti", 0.6387, 0.8515, 0.752], ["O", 0.533, 0.6713, 0.8683], ["O", 0.402, 0.4234, 0.7132], ["O", 0.7085, 0.2404, 0.4975], ["Ti", 0.1087, 0.8871, 0.7298], ["Hf", 0.0221, 0.1861, 0.889], ["O", 0.4854, 0.4597, 0.7999], ["O", 0.6942, 0.0882, 0.685], ["O", 0.3893, 0.6736, 0.7327], ["O", 0.8531, 0.4484, 0.9731], ["O", 0.3648, 0.8523, 0.6071], ["Hf", 0.5623, 0.3749, 0.7017], ["Hf", 0.589, 0.5637, 0.917], ["O", 0.9666, 0.3303, 0.6738], ["Ti", 0.0464, 0.9123, 0.9175], ["O", 0.9578, 0.4865, 0.8965], ["O", 0.4536, 0.6876, 0.9414], ["Hf", 0.4014, 0.0251, 0.5889], ["O", 0.1578, 0.7364, 0.7606], ["O", 0.3929, 0.2209, 0.8754], ["Ti", 0.9946, 0.4828, 0.6742], ["Hf", 0.5188, 0.0446, 0.6801], ["O", 0.0933, 0.5109, 0.494], ["Hf", 0.1389, 0.4977, 0.8842], ["O", 0.4517, 0.9007, 0.982], ["O", 0.0227, 0.8392, 0.8635], ["O", 0.2837, 0.6177, 0.6534], ["O", 0.1953, 0.7943, 0.6862], ["O", 0.7444, 0.8755, 0.8626], ["O", 0.5841, 0.0316, 0.4828], ["Hf", 0.6004, 0.2672, 0.8969], ["Ti", 0.8441, 0.3831, 0.919], ["O", 0.892, 0.0452, 0.8436], ["Ti", 0.6808, 0.7261, 0.8414], ["O", 0.6417, 0.6046, 0.9765], ["O", 0.1531, 0.3015, 0.9041], ["O", 0.0108, 0.2896, 0.8386], ["O", 0.6565, 0.4202, 0.6502], ["Hf", 0.021, 0.1709, 0.6926], ["O", 0.2227, 0.6472, 0.5784], ["O", 0.7965, 0.7835, 0.5029], ["O", 0.6962, 0.9861, 0.9541], ["O", 0.0422, 0.9723, 0.6864], ["O", 0.3018, 0.2605, 0.4931], ["O", 0.518, 0.2427, 0.6577], ["Ti", 0.0151, 0.9859, 0.6231], ["Hf", 0.3227, 0.3225, 0.9233], ["Ti", 0.6432, 0.1188, 0.5256], ["O", 0.1891, 0.9169, 0.9452], ["O", 0.8519, 0.7228, 0.8215], ["O", 0.8041, 0.2714, 0.7853], ["O", 0.3562, 0.0595, 0.6502], ["O", 0.0578, 0.8699, 0.5145], ["O", 0.2651, 0.4288, 0.5672], ["O", 0.2874, 0.4242, 0.856], ["Hf", 0.3731, 0.7479, 0.8819], ["O", 0.5812, 0.7857, 0.7997], ["Hf", 0.2396, 0.5661, 0.5216], ["O", 0.0533, 0.5899, 0.8366], ["Ti", 0.132, 0.0037, 0.5266], ["O", 0.9031, 0.1061, 0.6453], ["O", 0.8971, 0.4928, 0.7849], ["Hf", 0.7451, 0.133, 0.7453], ["Ti", 0.3951, 0.3349, 0.827], ["Ti", 0.259, 0.197, 0.6458], ["O", 0.9115, 0.1247, 0.736], ["O", 0.1341, 0.059, 0.8805], ["Ti", 0.239, 0.6577, 0.7139], ["O", 0.4356, 0.9168, 0.8949], ["O", 0.0644, 0.3133, 0.7494], ["O", 0.9553, 0.2692, 0.9442], ["O", 0.3367, 0.0958, 0.9395], ["Hf", 0.3827, 0.3059, 0.5463], ["O", 0.2412, 0.3644, 0.6533], ["O", 0.3827, 0.8917, 0.4633], ["O", 0.6725, 0.4872, 0.7374], ["O", 0.612, 0.6314, 0.4744], ["Hf", 0.2358, 0.3768, 0.7253], ["O", 0.7831, 0.2203, 0.8975]]}, "definitions": "The barrier for holes is the channel's valence edge less the insulator's, and that for electrons is the insulator's conduction edge less the channel's. By our own rule, the glass's valence edge passes over one filled level for every 20 anions, which in oxides usually puts it 0.2 to 0.7 eV under the highest, and with nitrogen can put it further. Its conduction edge passes over up to as many empty levels that are spread over fewer than ten atoms.", "run_times": ["r²SCAN and HSE06 on the channel's crystal in our DFT code (8 atoms): 44 s on 16 vCPUs (Intel Xeon).", "melt, quench and vibrations of the glass with PET-MAD, 6 runs (102 atoms): 2,140 to 2,190 s each on 4 vCPUs (AMD EPYC).", "r²SCAN relaxation of the glass in our DFT code, 6 runs (102 atoms): 198 to 529 s each on 16 vCPUs (AMD EPYC, Intel Xeon).", "levels of the glass in our DFT code, once with HSE06 and twice with dielectric-dependent PBE0, 6 runs (102 atoms): 435 to 1,007 s each on 16 vCPUs (AMD EPYC, Intel Xeon).", "melt and quench of the insulator on the channel with PET-MAD, 10 runs (230 atoms): 632 to 1,403 s each on 16 vCPUs (AMD EPYC, Intel Xeon).", "r²SCAN relaxation of the stack in our DFT code, 10 runs (230 atoms): 281 to 1,574 s each on 16 vCPUs (AMD EPYC, Intel Xeon)."]}